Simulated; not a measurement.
{"formula": "C12H11NO7", "space_group": "P-1", "property": "refractive index and optical absorption", "method": {"name": "r²SCAN+rVV10 by independent particles, moved to HSE06's gap, without excitons, local fields, phonons or spin–orbit coupling", "program": "dft", "known_error": "In our tests on three crystals of molecules or rare-gas atoms the refractive index was 6 to 9% too high, partly because their relaxed cells are denser than the measured ones."}, "notes": ["Local fields, which are strong in a molecule or a molecular ion, would lower the index most along its bonds, and can halve the birefringence, though they hardly changed a carbonate's.", "The onsets rest on HSE06's gap, which is too narrow in such crystals, and leave out excitons, which lower a real edge and so take back much of that error, or reverse it. In our two tests, that gap lay 0.3 and 0.4 eV above the measured edge of absorption.", "Coordinates of k are in the reciprocal axes of the conventional cell.", "The remaining notes are on the crystal's structure and ground state.", "In a crystal of molecules, the gap in r²SCAN+rVV10 was typically 35 to 45% narrower than by G₀W₀ in our tests."], "structure": {"cell": {"a": 7.648, "b": 7.768, "c": 11.552, "alpha": 80.84, "beta": 76.67, "gamma": 62.11}, "sites": [["C", "2i", 0.0181, 0.19, 0.1373], ["C", "2i", 0.0513, 0.6909, 0.0613], ["C", "2i", 0.0691, 0.1699, 0.0142], ["C", "2i", 0.0795, 0.9473, 0.324], ["C", "2i", 0.143, 0.9933, 0.6395], ["C", "2i", 0.1555, 0.6487, 0.8154], ["C", "2i", 0.1538, 0.0397, 0.214], ["C", "2i", 0.222, 0.5321, 0.0119], ["C", "2i", 0.2222, 0.7432, 0.3635], ["C", "2i", 0.277, 0.509, 0.8901], ["C", "2i", 0.2495, 0.4689, 0.4906], ["C", "2i", 0.4034, 0.0474, 0.6769], ["H", "2i", 0.0123, 0.703, 0.1566], ["H", "2i", 0.1946, 0.6313, 0.7203], ["H", "2i", 0.1462, 0.4269, 0.5551], ["H", "2i", 0.2046, 0.046, 0.9774], ["H", "2i", 0.3059, 0.9499, 0.1691], ["H", "2i", 0.3551, 0.4822, 0.5333], ["H", "2i", 0.3314, 0.3651, 0.4213], ["H", "2i", 0.4116, 0.3847, 0.8539], ["H", "2i", 0.4125, 0.143, 0.7316], ["H", "2i", 0.4519, 0.08, 0.5834], ["H", "2i", 0.4931, 0.895, 0.7027], ["O", "2i", 0.1242, 0.6573, 0.4387], ["O", "2i", 0.1419, 0.0901, 0.3301], ["O", "2i", 0.193, 0.0907, 0.6997], ["O", "2i", 0.2573, 0.874, 0.5682], ["O", "2i", 0.3008, 0.4098, 0.1984], ["O", "2i", 0.4021, 0.6736, 0.3307], ["O", "2i", 0.4848, 0.2326, 0.0486], ["N", "2i", 0.3444, 0.3816, 0.0918]], "relaxed_in": "r²SCAN+rVV10", "starting_structure": "a measured one from the Crystallography Open Database"}, "values": {"refractive_index_at_long_wavelengths": 1.73, "electronic_permittivity": 2.98, "refractive_index_at_589_nm": 1.78, "refractive_index_at_589_nm_by_polarisation": {"at 29° from a": 1.56, "at 45° from c": 1.82, "at 47° from c": 1.93}, "birefringence_at_long_wavelengths": 0.294, "birefringence_at_589_nm": 0.372, "abbe_number": 17, "onset_of_direct_absorption_at_1_per_μm_eV": 3.64, "onset_above_band_gap_eV": 0.04, "onset_of_direct_absorption_at_10_per_μm_eV": 3.86, "direct_absorption_at_589_nm_per_μm": 0, "efficiency_of_an_ideal_solar_cell_0.5_μm_thick_by_direct_absorption_percent": 0.7}, "ground_state": {"method": "r²SCAN+rVV10", "program": "dft", "energy_above_hull_meV_per_atom": 378, "magnetic_order": "none"}, "notes_on_the_results": {"notes": ["Every transition is moved up by 0.81 eV, which makes the least direct gap 3.61 eV, as in HSE06. That is also its band gap, to within 0.02 eV.", "The transition across r²SCAN+rVV10's least direct gap, at the zone-boundary point k = (0, 0.5, 0), is forbidden or nearly so: its Kane energy 2|p|²/m is under 0.01 eV. The first transition at that point whose mean Kane energy is 1 eV or more lies 2.17 eV higher.", "Some polarisation reaches 1 per μm at 3.63 eV, and at 5.63 eV all of them do, a spread of 2.01 eV. The first polarisation lies at 53° from b and the last at 31° from b, 83° apart.", "Up to 11 eV, the mean ε₂, smoothed by 0.1 eV, has 5 peaks, of which the lowest in energy and the most prominent are 3.9 at 4.0 eV, 1.8 at 5.5 eV, 2.2 at 6.0 eV and 1.2 at 9.8 eV."]}, "run_times": {"this_property": ["HSE06 single point with band energies (62 atoms, 18 k-points, bands at 8 k-points): 32 s on 32 vCPUs (AMD EPYC).", "r²SCAN+rVV10 single point with independent-particle optics (62 atoms, 32 k-points, 252 bands, k·p interpolation between the k-points): 82 s on 16 vCPUs (Intel Xeon).", "r²SCAN+rVV10 single point with independent-particle optics (62 atoms, 32 k-points, 1 k-point for the optics, 86 empty bands): 34 s on 16 vCPUs (AMD EPYC).", "Together these used 48 vCPU-minutes."]}}